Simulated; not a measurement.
{"formula": "KH3As4O12", "space_group": "P1", "property": "relaxed structure and formation energy", "method": {"name": "r²SCAN", "program": "dft", "known_error": "On oxides and halides in our tests, it missed measured formation enthalpies by 0.07 eV per atom and volumes by 1% on average. Its competing phases and elements may have used any of our builds. Put on one zero, their energies agreed within 0.13 meV per atom in nine of ten, but about one magnetic run in fifty ended in another state."}, "notes": ["A learned potential took the relaxation's first steps, and DFT finished it. No distortion of lower symmetry was looked for, except any that an order of spins or orbitals brings, so the crystal may be unstable against one.", "The hull is built from a list of measured and predicted phases of these elements, in the same method. Most of those were relaxed by a learned potential and then loosely by DFT, which in a few left the potential's cell as it was.", "A label such as H1 counts that element's sites, in the structure's order.", "The formation energy is relative to bcc K, H₂ molecules, black As (not its usual form) and O₂ molecules.", "Our list of phases has no other structure of this formula, so none was compared.", "The relaxed crystal is itself among the listed phases, one from the Materials Project.", "The gap in r²SCAN is typically 20 to 30% too narrow, by our tests."], "structure": {"cell": {"a": 5.168, "b": 6.985, "c": 7.617, "alpha": 63.48, "beta": 79.33, "gamma": 84.58}, "sites": [["K", "1a", 0.0057, -0.0089, 0.003], ["H", "1a", 0.4918, 0.3486, 0.7189], ["H", "1a", 0.5012, 0.6593, 0.2828], ["H", "1a", 0.9745, 0.4965, 0.982], ["As", "1a", 0.1517, 0.3339, 0.31], ["As", "1a", 0.3991, 0.8847, 0.4266], ["As", "1a", 0.5927, 0.1294, 0.5696], ["As", "1a", 0.8375, 0.6839, 0.6813], ["O", "1a", 0.0965, 0.5476, 0.1085], ["O", "1a", 0.107, 0.7158, 0.5035], ["O", "1a", 0.2259, 0.1198, 0.2549], ["O", "1a", 0.3056, 0.9659, 0.6251], ["O", "1a", 0.418, 0.3749, 0.3941], ["O", "1a", 0.4838, 0.1932, 0.7698], ["O", "1a", 0.5066, 0.8152, 0.2298], ["O", "1a", 0.5759, 0.6325, 0.6036], ["O", "1a", 0.6912, 0.0403, 0.3753], ["O", "1a", 0.7673, 0.8887, 0.746], ["O", "1a", 0.8845, 0.4598, 0.8871], ["O", "1a", 0.8884, 0.2894, 0.4985]], "relaxed_in": "r²SCAN", "before_relaxation": {"source": "a calculated one from the Materials Project", "space_group": "P1", "cell": {"a": 5.249, "b": 7.185, "c": 7.796, "alpha": 63.34, "beta": 79.22, "gamma": 84.47}, "sites": [["K", "1a", 0, 0, 0], ["H", "1a", 0.4897, 0.3439, 0.7184], ["H", "1a", 0.5055, 0.6648, 0.2828], ["H", "1a", 0.9684, 0.4994, 0.9812], ["As", "1a", 0.1517, 0.3297, 0.3098], ["As", "1a", 0.4013, 0.8847, 0.4285], ["As", "1a", 0.5923, 0.1294, 0.5682], ["As", "1a", 0.837, 0.6904, 0.6794], ["O", "1a", 0.0959, 0.5397, 0.1073], ["O", "1a", 0.1114, 0.7149, 0.5057], ["O", "1a", 0.2265, 0.1159, 0.2568], ["O", "1a", 0.3065, 0.9665, 0.6252], ["O", "1a", 0.416, 0.3738, 0.3946], ["O", "1a", 0.4834, 0.1902, 0.7698], ["O", "1a", 0.5096, 0.8189, 0.2299], ["O", "1a", 0.5778, 0.6351, 0.6016], ["O", "1a", 0.6944, 0.0385, 0.3767], ["O", "1a", 0.7689, 0.8927, 0.7451], ["O", "1a", 0.8753, 0.4673, 0.8865], ["O", "1a", 0.887, 0.2885, 0.4987]]}}, "values": {"formation_energy_eV_per_atom": -1.324, "energy_above_hull_meV_per_atom": 0, "cohesive_energy_eV_per_atom": 3.99, "band_gap_eV": 3.89, "gap_is_direct": false, "least_direct_gap_eV": 3.93, "density_g_per_cm3": 3.67, "volume_Å3_per_atom": 12.09, "magnetic_order": "none", "dimensions_of_bonding": 3, "is_polar": true, "nearest_neighbours_Å": {"H–O": 0.98, "As–O": 1.64, "K–O": 2.84}, "neighbours": {"K": "10 O at 2.84 to 3.35 Å [2 more O at 3.54 to 3.60 Å]", "H1 and H2": "1 O at 0.98 Å, facing 1 O at 1.83 to 1.84 Å (O–H···O 168°)", "H3": "1 O at 1.06 Å, facing 1 O at 1.42 Å (O–H···O 180°)", "As1 and As4": "4 O at 1.64 to 1.72 Å [AsO₄ tetrahedron, angles 105 to 116°]", "As2 and As3": "6 O at 1.76 to 1.95 Å [AsO₆ octahedron, uneven bonds, angles 82 to 94°]", "O1": "1 H at 1.42 Å (bonded to another atom), 1 As at 1.64 Å and 1 K at 2.85 Å", "O2, O5 and O12": "2 As at 1.71 to 1.91 Å (118 to 131° apart)", "O3, O4, O9 and O10": "2 As at 1.70 to 1.89 Å (97 to 119° apart) and 1 K at 2.86 to 3.14 Å", "O6 and O7": "1 H at 0.98 Å, 1 As at 1.76 Å and 2 K (1 at 2.84 to 2.86 and 1 at 3.22 to 3.35 Å)", "O8": "2 As at 1.70 and 1.95 Å (115° apart)", "O11": "1 H at 1.06 Å, 1 As at 1.69 Å and 1 K at 3.02 Å"}, "lowest_mixture_of_other_formulas": [{"formula": "KHAs2O6", "space_group": "P2_1/c", "share_of_atoms": 0.5, "formation_energy_eV_per_atom": -1.463, "structure_is_from": "the Materials Project"}, {"formula": "H5As3O10", "space_group": "P-1", "share_of_atoms": 0.36, "formation_energy_eV_per_atom": -1.16, "structure_is_from": "the Materials Project"}, {"formula": "As2O5", "space_group": "P2_12_12_1", "share_of_atoms": 0.14, "formation_energy_eV_per_atom": -1.209, "structure_is_from": "the Materials Project"}], "energy_above_that_mixture_meV_per_atom": -5}, "notes_on_the_results": {"notes": ["Through their 4 O, As1 and As4 each share corners with 3 As (As–O–As 115 to 131°). Through their 6 O, As2 and As3 each share an edge with 1 As, and corners with 3 As (As–O–As 115 to 131°). That count leaves out K.", "No moments survive from a start with parallel spins.", "The band gap is indirect, from a point near k = (0.09, 0.56, 0.38) to Γ. The least direct gap lies at Γ. Here k is in the reciprocal axes of the conventional cell."]}, "run_times": {"relaxation_and_ground_state": ["The learned potential PET-MAD, first guess at the structure, which DFT may not use (20 atoms): 22 s on 4 vCPUs (AMD EPYC).", "r²SCAN single point, 2 runs (20 atoms): 10 s (45 k-points, spin-polarised) and 16 s (175 k-points) on 16 vCPUs (AMD EPYC).", "r²SCAN relaxation (20 atoms, 45 k-points, 9 steps): 16 s on 16 vCPUs (AMD EPYC).", "r²SCAN single point with band energies, 2 runs (20 atoms, 45 k-points): 9 s (bands at 22 k-points) and 17 s (bands at 155 k-points) on 16 vCPUs (AMD EPYC).", "Together these used 20 vCPU-minutes."]}}